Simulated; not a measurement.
{"formula": "LaMgPt2", "space_group": "R-3m", "property": "Bader charges", "method": {"name": "r²SCAN, with Bader's analysis of the density", "program": "our DFT code", "known_error": "In our tests on over 100 crystals, our DFT code's and VASP's mean charges of an element differed by 0.01 e in the median, and by about 0.3 e at most, in perchlorates, where our DFT code's match a calculation with all the electrons."}, "notes": ["A Bader charge is not an oxidation state: in a salt it's usually smaller, and in an alloy it also counts how the atoms share the space.", "Our own script averages the atoms' charges, and gives any maximum of the density on a bond between two like atoms of a non-metal or metalloid to those atoms.", "Electrons between the atoms, as in an electride, count as an atom's unless the density has a maximum there.", "The values leave out spin–orbit coupling."], "values": {"mean_charges_e": {"La": 1.64, "Mg": 1.56, "Pt": -1.6}, "mean_basin_volumes_Å3": {"La": 21.4, "Mg": 6.1, "Pt": 29.4}}, "structure": {"cell": {"a": 4.479, "c": 14.898}, "sites": [["La", "3a", 0, 0, 0], ["Mg", "3b", 0, 0, 0.5], ["Pt", "6c", 0, 0, 0.2134]], "relaxed_in": "r²SCAN", "starting_structure": "a calculated one from the Alexandria database"}, "ground_state": {"method": "r²SCAN", "program": "our DFT code", "energy_above_hull_meV_per_atom": 39, "magnetic_order": "none"}, "run_times": {"this_property": ["Our DFT code, r²SCAN single point with Bader charges (4 atoms, 2,700 k-points): 19 s on 4 vCPUs (AMD EPYC)."]}}